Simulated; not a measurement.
{"formula": "ScSiTe3", "space_group": "P-31m", "property": "point defect", "of": {"defect": "interstitial H"}, "method": {"name": "DD-RSH-CAM supercell at one k-point, with the atoms held where r²SCAN+rVV10 left them after a search in PBEsol, and corrected for its size", "program": "VASP 6.6.1, with our DFT code for the band gap and the permittivities, and pydefect 0.10.1 for the correction", "known_error": "Hydrogen's levels were 0.13 eV from measured ones on average in eight semiconductors."}, "notes": ["Charges from +1 to −1 were calculated, in a supercell of 50 atoms whose images lie 10.0 Å apart. There, at one mean-value k-point, away from Γ, VASP relaxed twelve defect structures with PBEsol, and then, with r²SCAN+rVV10, the best at each charge that the defect held. A relaxation stops, often at its first step in the second functional, once it is predicted to gain under 4 meV more in the first or 8 meV in the second, and that gain is counted. One that runs out of steps may have up to 50 meV left. The size correction (after Kumagai and Oba) uses a static permittivity of 7.0 to 15.7 by axis.", "Only its likeliest places were calculated, so a lower one may have been missed. Only the nearest neighbours are listed, so longer bonds may be left out.", "The remaining notes are on the crystal's structure and ground state.", "Without spin–orbit coupling, a narrow gap in r²SCAN+rVV10 of a compound of Sb, Te, Hg or Tl can be too wide as well as too narrow.", "With spin–orbit coupling a gap in r²SCAN+rVV10 is usually too narrow, so it needn't be nearer the real one than the gap without."], "structure": {"cell": {"a": 7.023, "c": 7.161}, "sites": [["Sc", "2c", "1/3", "2/3", 0], ["Si", "2e", 0, 0, 0.1596], ["Te", "6k", 0.3433, 0, 0.2591]], "relaxed_in": "r²SCAN+rVV10", "starting_structure": "a guess, made by putting other elements into another crystal's structure, and relaxing or resizing it with learned potentials"}, "values": {"host_band_gap_eV": 1.39, "stable_charges": [1, -1], "transition_levels": [{"charges": "+1/-1", "above_valence_band_eV": 0.82, "below_conduction_band_eV": 0.56}]}, "ground_state": {"method": "r²SCAN+rVV10", "program": "our DFT code", "energy_above_hull_meV_per_atom": 0, "magnetic_order": "none"}, "notes_on_the_results": {"notes": ["VASP then ran DD-RSH-CAM on two of the defect's structures and on the perfect cell, with the atoms held. Those are the states that were stable in r²SCAN or might become so, and the hybrid hasn't tested any other charge. The valence-band top is the perfect cell's highest level, moved by r²SCAN's step from its k-point to the true top, and the gap of 1.4 eV is DD-RSH-CAM's by our DFT code. These values leave out spin–orbit coupling, which narrows the ground state's gap by 0.24 eV. DD-RSH-CAM's share of exact exchange falls from 100% at short range to 11% at long range, which is the inverse of the crystal's electronic permittivity, and is half way between at 0.4 Å.", "As the Fermi level rises through the gap, the defect's charge goes from +1 to −1. (+1/−1) lies 0.82 eV above the valence-band top and 0.56 eV below the conduction-band bottom. It takes more than one electron at once (negative U), and there the charge 0 lies 0.51 eV higher by a hydrogen-like estimate.", "Counting from the valence-band top, the study from r²SCAN+rVV10's energies, in HSE06's gap of 1.2 eV, has (+1/−1) at 0.68 eV. That puts (+1/−1) 0.56 eV below HSE06's conduction-band bottom.", "At a charge of +1, it has 1 Te at 1.68 Å. At a charge of −1, it has 1 Si at 1.49 Å."]}, "run_times": {"this_property": ["Our DFT code, r²SCAN DFPT permittivity and Born charges with their ground state (10 atoms, 81 k-points, further k-points of its own for the field's response): 32 s on 16 vCPUs (AMD EPYC).", "Our DFT code, RPA@r²SCAN dielectric matrix at one q-point with its ground state (10 atoms, 3 k-points, 1,276 empty bands, 150 eV screening cutoff): 29 s on 16 vCPUs (AMD EPYC).", "Our DFT code, DD-RSH-CAM single point (10 atoms, 4×4×4 k-mesh): 61 s on 16 vCPUs (AMD EPYC).", "Our DFT code, DD-RSH-CAM's screened stand-in single point with band energies (10 atoms, 4×4×4 k-mesh, bands at 4 k-points): 2.1 min on 16 vCPUs (AMD EPYC).", "Our DFT code, r²SCAN single point, 2 runs (10 atoms): 10 s (150 k-points) and 14 s (4×4×4 k-mesh) on 4 vCPUs.", "Our DFT code, r²SCAN single point with band energies (10 atoms, 81 k-points, bands at 66 k-points): 8 s on 16 vCPUs (AMD EPYC).", "Our DFT code, r²SCAN single point with band energies, 4 runs (10 atoms): from 11 s (4×4×4 k-mesh, bands at 4 k-points) to 22 s (81 k-points, bands at 35 k-points) on 4 vCPUs, summing to 62 s.", "Our DFT code, HSE06 single point with band energies (10 atoms, 4×4×4 k-mesh, bands at 4 k-points): 1.7 min on 16 vCPUs (AMD EPYC).", "Our DFT code, r²SCAN DFPT Γ-point phonons, permittivity and Born charges with their ground state (10 atoms, 81 k-points, further k-points of its own for the field's response): 59 s on 16 vCPUs (AMD EPYC).", "pydefect, finite-size charge corrections, 14 runs: 2 to 4 s each on 4 vCPUs (AMD EPYC), summing to 35 s.", "Its runs, timed or not, include those on the perfect crystal, and the semilocal search for the defect's structures."]}}